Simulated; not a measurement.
{"formula": "SrLaGaO4", "space_group": "I4mm", "property": "point defect", "of": {"defect": "Mg on Ga's site"}, "method": {"name": "r²SCAN supercell at one k-point, searched from several starting structures in PBEsol, relaxed in VASP, given its energies by single points in our DFT code, corrected for its size, and set against HSE06's band edges", "program": "VASP 6.6.1 for the supercells' structures, with our DFT code for their energies, our DFT code for the band edges and the permittivity, and pydefect 0.10.1 for the correction", "known_error": "Twenty-four acceptors' levels were 0.26 eV from measured ones on average, and mostly too deep, and localised holes were up to 0.8 eV too deep; formation energies were 0.5 eV off for Schottky and Frenkel pairs, nearly all in halides, and a like calculation of neutral oxygen vacancies was 0.8 eV off. All those tests but the oxygen vacancies' had VASP's energies for the supercells, and not our DFT code's. The cells weren't relaxed again in our DFT code, which would usually change the energies only slightly. A capture's relaxation and emission peak are more sensitive to that."}, "notes": ["Charges from +3 to −1 were calculated, in a supercell of 63 atoms whose images lie 10.3 Å apart. There, at one mean-value k-point, away from Γ, VASP relaxed 14 defect structures with PBEsol, and then, with r²SCAN, the best at each charge that the defect held. A relaxation stops, often at its first step in the second functional, once it is predicted to gain under 4 meV more in the first or 8 meV in the second, and that gain is counted. One that runs out of steps may have up to 50 meV left. The size correction (after Kumagai and Oba) uses a static permittivity of 21 to 29 by axis.", "The remaining notes are on the crystal's structure and ground state.", "The gap in r²SCAN is typically 20 to 30% too narrow, by our tests."], "caution": "Some of these results are doubtful; see the notes after them.", "values": {"host_band_gap_eV": 4.79, "stable_charges": null, "transition_levels": [{"charges": "0/-1", "above_valence_band_eV": null, "below_conduction_band_eV": null}], "formation_energy_with_fermi_level_at_valence_band_top_eV": {"+1": null, "0": 1.18, "-1": 2.05}, "formation_energy_with_fermi_level_in_mid_gap_eV": -0.34, "growth_for_these_energies": {"favours_the_defect": "most", "chemical_potentials_from_elements_at_0_K_eV": {"Mg": -4.85, "Ga": -4.13}, "in_equilibrium_with": ["O₂ gas at 1000 K and 1 bar", "solid La₃GaO₆ from the Materials Project", "solid MgO from the Materials Project", "solid SrO from the Materials Project"]}, "unpaired_electrons": {"0": 1, "-1": 0}, "capture_of_a_carrier": {"charge_before": 0, "captures": "electron", "zero_phonon_line_eV": 3.91, "relaxation_energy_eV": 0.85, "mean_phonon_energy_meV": 46, "huang_rhys_factor": 18.4, "classical_barrier_to_nonradiative_capture_eV": 2.75, "emission_peak_if_radiative_eV": 3.06, "emission_width_at_300_K_eV": 0.55}}, "structure": {"cell": {"a": 3.849, "c": 12.575}, "sites": [["Sr", "2a", 0, 0, 0], ["La", "2a", 0, 0, 0.2836], ["Ga", "2a", 0, 0, 0.6353], ["O", "2a", 0, 0, 0.4739], ["O", "2a", 0, 0, 0.8068], ["O", "4b", 0, 0.5, 0.147]], "relaxed_in": "r²SCAN", "starting_structure": "a calculated one from the Materials Project"}, "ground_state": {"method": "r²SCAN", "program": "our DFT code", "energy_above_hull_meV_per_atom": 0, "magnetic_order": "none"}, "notes_on_the_results": {"notes": ["Aligned by the mean electrostatic potential, HSE06's valence-band top lies 0.75 eV below r²SCAN's, and its conduction-band bottom 0.28 eV above r²SCAN's, whose gap is 3.76 eV with the supercell's settings. Unless it is said below, a deep level stays put while those edges move, so its depth changes by that edge's shift.", "The formation energies and levels are from single points in our DFT code with r²SCAN, at the same k-point, on the structures that VASP relaxed: the perfect cell's and the defect's at charges of +1, 0 and −1, and also as the trapped hole distorts it. The elements' energies are our DFT code's too, as the chemical potentials are. The structures, the spins, the orbitals that decide which states count and the relaxation that follows a capture are VASP's. So are r²SCAN's own gap and band edges above, and the energy by which the perfect crystal traps a carrier, which therefore compares only roughly with the energies here.", "At the level (0/−1) the hole is localised on a single O (one with 4 La, 1 Mg and 1 Sr neighbours). Its energy is taken from the orbital that it empties, in the distorted cell with that orbital filled, since r²SCAN would spread it out, and moves with the valence-band top from r²SCAN to HSE06. It isn't known whether the defect can turn positive, since no starting structure put a second hole into the first one's distortion.", "At a charge of −1, it has 6 O at 1.97 to 2.21 Å, where Ga had 6 O at 1.93 to 2.16 Å. At a charge of 0 the defect has the localised hole. 66% of its orbital is on one O. The O's bond to Mg, of 2.21 Å, lengthens by 0.18 Å, its bond to Sr, of 2.38 Å, shortens by 0.02 Å, and its 4 bonds to La, of 2.70 to 2.73 Å, lengthen by between 0.08 and 0.12 Å.", "At a charge of +1 it or the atoms near it can rearrange, but the best such structure that was found didn't come out stable: it has 5 O at 1.87 to 2.05 Å, where Ga had 6 O at 1.93 to 2.16 Å (of which 1 O is now 2.36 Å away), and two O have formed a bond of 1.57 Å.", "At a charge of 0 the defect can capture an electron from the conduction-band bottom, which frees 3.91 eV. The atoms then move, by 2.6 amu^½ Å in mass-weighted distance, and give 0.85 eV to phonons, so the emission peaks at 3.06 eV. Of that relaxation, 0.36 eV is the correction for the cell's size, mostly for the ions' polarisation beyond it. The motion and its forces are only those within the cell. By the forces that set off that motion, the phonons' mean energy is 46 meV, and so the Huang–Rhys factor is 18. That makes the band 0.47 eV wide at half its height in the cold, and 0.55 eV at 300 K. The two states' parabolas cross 2.8 eV up, which is the classical barrier to capture without light. Any error in HSE06's gap passes into these energies. Stiff modes rule the phonons' mean energy, so the Huang–Rhys factor is a lower bound. In our tests in GaN, this method's emission peaks were 0.15 to 0.9 eV too low.", "Much of the conduction-band bottom lies on La, whose 4f levels r²SCAN misplaces, so the defect's levels are less sure than usual.", "By this method a hole also traps itself in the perfect crystal, by 0.59 eV, so no more than the rest of its depth binds it to the defect.", "O₂ is taken as no richer than at 1000 K and 1 bar, and all else is at 0 K. With the Fermi level less than 2.74 eV below the conduction-band bottom its energy is below zero, so it would form until it had pushed the Fermi level back.", "Only the nearest neighbours are listed, so longer bonds may be left out. HSE06 often makes so wide a gap too narrow, by a few tenths of an eV or, in the widest, by over 2 eV, so levels may lie further from one edge or both than is given, and one just inside the true gap may be missed. The edges' error also passes into the formation energies of charged states, and of those with a shallow or localised carrier.", "With two or more holes, this defect may have a lower structure than the search found, since two O atoms can then bond, and not every pair was tried. So the values that this is likeliest to change aren't given, and the others are for the structures that were found."]}, "run_times": {"this_property": ["Our DFT code, r²SCAN single point (7 atoms, 100 k-points): 5 s on 4 vCPUs (Intel Xeon).", "Our DFT code, HSE06 single point with band energies (7 atoms, 75 k-points, bands at 4 k-points): 23 s on 16 vCPUs (Intel Xeon).", "Our DFT code, r²SCAN single point with band energies (7 atoms, 243 k-points, bands at 4 k-points): 5 s on 4 vCPUs (Intel Xeon).", "Our DFT code, r²SCAN DFPT Γ-point phonons, permittivity and Born charges with their ground state (7 atoms, 100 k-points, further k-points of its own for the field's response): 29 s on 4 vCPUs (AMD EPYC).", "pydefect, finite-size charge corrections, 22 runs: 2 to 4 s each on 4 vCPUs, summing to 53 s.", "Our DFT code, r²SCAN single point, 5 runs (63 atoms, 1 k-point): from 69 s (charged cell) to 3.6 min (spin-polarised) on 4 vCPUs (Intel Xeon), summing to 9.4 min.", "Our DFT code, r²SCAN single point with band energies (7 atoms, 243 k-points, bands at 19 k-points): 24 s on 4 vCPUs (Intel Xeon).", "Its runs, timed or not, include those on the perfect crystal, and any on an element, but not those behind its hull of competing phases."]}}